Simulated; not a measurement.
{"formula": "Cd2ZnO3", "space_group": "Imm2", "property": "point defect", "of": {"defect": "interstitial Cd"}, "method": {"name": "HSE06 supercell at one k-point, with the atoms held where r²SCAN left them after a search in PBEsol, and corrected for its size", "program": "VASP 6.6.1, with our DFT code for the band gap and the permittivities, and pydefect 0.10.1 for the correction"}, "notes": ["A shallow level's depth isn't the hybrid's own, since the model takes its mass and permittivity from the study in r²SCAN.", "The remaining notes are on the crystal's structure and ground state.", "The gap of an oxide of Zn, Cd, In or tetravalent Sn in r²SCAN is often half the real one."], "caution": "Some of these results are doubtful; see the notes after them.", "structure": {"cell": {"a": 3.42, "b": 10.414, "c": 4.924}, "sites": [["Cd", "4d", 0, 0.3369, 0], ["Zn", "2a", 0, 0, 0.0044], ["O", "2b", 0, 0.5, 0.7157], ["O", "4d", 0, 0.1548, 0.7773]], "relaxed_in": "r²SCAN", "starting_structure": "a calculated one from the Alexandria database"}, "values": {"host_band_gap_eV": 1.26, "stable_charges": [2, 1, 0], "further_charges_may_be_stable": true, "transition_levels": [{"charges": "+2/+1", "above_valence_band_eV": 1.22, "below_conduction_band_eV": 0.04, "kind": "shallow donor"}, {"charges": "+1/0", "above_valence_band_eV": 1.25, "below_conduction_band_eV": 0.01, "kind": "shallow donor"}]}, "ground_state": {"method": "r²SCAN", "program": "our DFT code", "energy_above_hull_meV_per_atom": 77, "magnetic_order": "none"}, "notes_on_the_results": {"notes": ["Charges from +2 to 0 were calculated, in a supercell of 54 atoms whose images lie 10.3 Å apart. There, at one mean-value k-point, away from Γ, VASP relaxed seven defect structures with PBEsol, and then, with r²SCAN, the best at each charge that the defect held. A relaxation stops, often at its first step in the second functional, once it is predicted to gain under 4 meV more in the first or 8 meV in the second, and that gain is counted. One that runs out of steps may have up to 50 meV left. The size correction (after Kumagai and Oba) uses a static permittivity of 11.1 to 11.8 by axis, from our DFT code's perturbation theory with r²SCAN. That functional gives this crystal a direct gap of only 0.23 eV, so the permittivity is a rough one, from a coarse k-mesh that avoids the points of high symmetry.", "VASP then ran HSE06 on two of the defect's structures and on the perfect cell, with the atoms held. Those are the states that were stable in r²SCAN or might become so, and the hybrid hasn't tested any other charge. The valence-band top is the perfect cell's highest level, moved by r²SCAN's step from its k-point to the true top, and the gap of 1.3 eV is HSE06's by our DFT code.", "As the Fermi level rises through the gap, the defect's charge goes from +2 to +1, then 0. (+2/+1) is shallow: no deeper state of its electron was found, and a hydrogen-like model with a calculated band mass of 0.1 free-electron masses binds it by roughly 0.042 eV. (+1/0) is shallow: no deeper state of its electron was found, and a hydrogen-like model with a calculated band mass of 0.1 free-electron masses binds it by roughly 0.011 eV. No negative state was found to be stable in the gap.", "Counting from the valence-band top, the study from r²SCAN's energies, in the same gap, has (+2/+1) shallow, about 0.042 eV from the conduction-band bottom by a hydrogen-like model; (+1/0) shallow, about 0.011 eV from the conduction-band bottom by a hydrogen-like model.", "At a charge of +2, it has 4 O at 2.07 to 2.27 Å, and one Cd atom has moved 0.9 Å away from it.", "In HSE06 some of the charge is in a band at a charge of +1, so that state is left out.", "No run was made at a negative charge, since the search stops where PBEsol shows no level of the defect's own for more electrons, so such a state isn't ruled out.", "These further numbers aren't settled. A state at a charge of +1 isn't counted, since some of the charge is in a band. If it is counted, then by HSE06's own states, at +2 and +1, (+2/+1) lies 0.34 eV inside the conduction band. The energy of so spread an electron depends on the cell. At its one k-point, the perfect crystal's lowest empty level lies 1.12 eV above the conduction-band bottom, and the electron gains up to 0.17 eV by exchange with itself.", "Only its likeliest places were calculated, so a lower one may have been missed. With so narrow a gap in r²SCAN the bands are far from parabolic, so the band mass is rough, and so is a shallow level's depth. Only the nearest neighbours are listed, so longer bonds may be left out."], "on_the_method": {"known_error": "This sort of defect wasn't checked systematically, but donors' levels deeper than 0.1 eV were 0.3 eV from measured ones on average, and anion vacancies' 0.5 eV."}}, "run_times": {"this_property": ["Our DFT code, r²SCAN single point (6 atoms, 120 k-points): 5 s on 4 vCPUs (Intel Xeon 6975P-C).", "Our DFT code, HSE06 single point (6 atoms, 243 k-points): 35 s on 16 vCPUs (AMD EPYC).", "Our DFT code, r²SCAN single point with band energies (6 atoms, 243 k-points, bands at 4 k-points): 11 s on 4 vCPUs (Intel Xeon 6975P-C).", "Our DFT code, r²SCAN DFPT permittivity and Born charges with their ground state (6 atoms, 135 k-points): 6.2 min on 4 vCPUs (AMD EPYC 7R32).", "Our DFT code, r²SCAN DFPT Γ-point phonons with their ground state (6 atoms, 135 k-points): 12 min on 4 vCPUs (Intel Xeon 6975P-C).", "pydefect, finite-size charge corrections, 8 runs: 2 to 4 s each on 4 vCPUs, summing to 21 s.", "Its runs, timed or not, include those on the perfect crystal, and the semilocal search for the defect's structures."]}}